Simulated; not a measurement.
{"formula": "PTe2O7", "space_group": "Pca2_1", "property": "orbital make-up of the electronic states", "method": {"name": "r²SCAN, with Löwdin's projections of the states", "program": "our DFT code", "known_error": "In our tests on 61 crystals, our DFT code and VASP agreed within 0.05 eV on a centre and 1 point on a share nine times in ten, but another choice of orbitals often changes a share by 10 to 60% of itself, and typically moves a centre by 0.1 eV, or by 0.3 for an early metal's d and 0.7 for a metal's p."}, "notes": ["Our DFT code projects the states on free atoms' orbitals, made orthogonal by Löwdin's method, and our own script averages over energy, so counts and shares are approximate.", "A shell's centre is the mean energy of the middle 80% of its filled states, over all its element's atoms, and its marks are the means around their 10% and 90% points. Its count includes its share of the bonds, so a formally empty shell has one too.", "What a shell has below the lowest energy that is counted, as in the 2s bands of N, O and F, is left out, so its count can be short.", "Energies are from the valence-band top, and states are counted down to −12 eV, or −17 for Te 5s. A shell may have gaps between its marks, so its centre is a mean and needn't be a level. Weight in a distant band can pull a mark far out, and the centre too.", "The shares of the highest filled and the lowest empty state are means over any states that are degenerate with them. Those within 0.3 eV can differ, since a flatter band nearby can outweigh that state.", "The rest of the states lies in shells that aren't named, such as most elements' outer s, or in no orbital, as between the atoms.", "These states are calculated without spin–orbit coupling, which would split Te 5p.", "The remaining notes are on the crystal's structure and ground state.", "r²SCAN can choose the wrong magnetic order, or give one to a crystal that really has none."], "caution": "The crystal's structure or ground state is in some doubt; see the notes after the results.", "values": {"filled_shells": {"P 3p": {"electrons_per_atom": 1.0, "centre_eV": -5.75, "lower_mark_eV": -7.8, "upper_mark_eV": -3.1}, "Te 5s": {"electrons_per_atom": 1.4, "centre_eV": -8.85, "lower_mark_eV": -12.4, "upper_mark_eV": -1.0}, "Te 5p": {"electrons_per_atom": 1.7, "centre_eV": -5.57, "lower_mark_eV": -8.6, "upper_mark_eV": -1.8}, "O 2p": {"electrons_per_atom": 4.9, "centre_eV": -3.45, "lower_mark_eV": -7.3, "upper_mark_eV": -1.3}}, "shares_within_0.3_eV_of_the_valence_band_top_percent": {"O 2p": 67, "Te 5s": 19, "Te 5p": 9, "P 3p": 1, "the rest": 4}, "shares_within_0.3_eV_of_the_conduction_band_bottom_percent": {"O 2p": 63, "Te 5s": 22, "Te 5p": 9, "P 3p": 1, "the rest": 5}, "shares_of_the_highest_filled_state_percent": {"O 2p": 69, "Te 5s": 18, "Te 5p": 9, "the rest": 3}, "shares_of_the_lowest_empty_state_percent": {"O 2p": 62, "Te 5s": 22, "Te 5p": 10, "P 3p": 2, "the rest": 5}}, "structure": {"cell": {"a": 9.124, "b": 7.121, "c": 8.548}, "sites": [["P", "4a", 0.0605, 0.0402, 0], ["Te", "4a", 0.1518, 0.2771, 0.3081], ["Te", "4a", 0.1938, 0.6414, 0.6065], ["O", "4a", 0.0014, 0.5955, 0.6821], ["O", "4a", 0.0623, 0.835, 0.9442], ["O", "4a", 0.0988, 0.8912, 0.5044], ["O", "4a", 0.1304, 0.0433, 0.1672], ["O", "4a", 0.1458, 0.1689, 0.887], ["O", "4a", 0.1703, 0.5453, 0.3996], ["O", "4a", 0.2208, 0.3682, 0.6516]], "relaxed_in": "r²SCAN", "starting_structure": "a calculated one from the Alexandria database"}, "ground_state": {"method": "r²SCAN", "program": "our DFT code", "energy_above_hull_meV_per_atom": 100, "magnetic_order": "antiferromagnetic"}, "notes_on_the_results": {"notes": ["The remaining notes are on the crystal's structure and ground state.", "In r²SCAN, a gap as narrow as this crystal's is often half the real one, or less.", "By the formula's charges, its Te has a partly filled s shell, so in the real crystal those ions may split into two valences, and have no moments. In our tests the lowest forms of BaBiO₃, SrBiO₃ and BiO₂ had two Bi sites and no moments."]}, "run_times": {"this_property": ["Our DFT code, r²SCAN single point with density of states (40 atoms, 4×4×4 k-mesh, 336-point k-mesh for the density of states, spin-polarised): 5.9 min on 16 vCPUs (AMD EPYC)."]}}